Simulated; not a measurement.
{"formula": "Ba2ZrS4", "space_group": "I4/mmm", "property": "pair of antisites", "of": {"defect": "Ba and Zr on each other's sites", "charge": 0}, "method": {"name": "r²SCAN+rVV10 supercell, relaxed in a fixed cell", "program": "dft", "known_error": "It wasn't checked against measurement; in our tests larger cells changed it by up to 0.52 eV, and may change it by more where the two atoms aren't neighbours or leave their sites."}, "notes": ["Only the neutral defect was calculated, though in a crystal with a gap a charged one may cost less."], "caution": "Some of these results are doubtful; see the notes after them.", "values": {"energy_to_exchange_two_nearby_atoms_eV": null}, "structure": {"cell": {"a": 4.959, "c": 15.761}, "sites": [["Ba", "4e", 0, 0, 0.3582], ["Zr", "2a", 0, 0, 0], ["S", "4c", 0, 0.5, 0], ["S", "4e", 0, 0, 0.1636]], "relaxed_in": "r²SCAN+rVV10", "starting_structure": "a calculated one from the Materials Project"}, "ground_state": {"method": "r²SCAN+rVV10", "program": "dft", "energy_above_hull_meV_per_atom": 0, "magnetic_order": "none"}, "notes_on_the_results": {"notes": ["Its energy isn't settled. Of the 32 atoms over 5.5 Å away, it moves 2 by more than the 0.5 Å that is allowed. The largest such move is S's 1.15 Å, so the supercell may be too small for it, or the crystal unstable. In a supercell of 63 atoms that repeats every 13.1 Å, the calculation gave 3.78 eV for the exchange of Ba–Zr (4.16 Å). A lone swap's energy in this crystal may be very different, so nothing here counts as a value. A learned potential (PET-OMat) gave DFT its first guess.", "The remaining notes are on the crystal's structure and ground state.", "At its size, the gap in r²SCAN+rVV10 is typically 20 to 40% too narrow, by our tests, and can be under half the real one."]}, "run_times": {"this_property": ["The learned potential PET-OMat, relaxations of a supercell with an antisite pair (63 atoms, 1 defect position): 74 s on 16 vCPUs (AMD EPYC).", "r²SCAN+rVV10 relaxation in a fixed cell, 3 runs (63 atoms, 2×2×2 k-mesh): from 40 s (9 steps) to 57 s (7 steps) on 16 vCPUs (AMD EPYC), summing to 2.4 min.", "r²SCAN+rVV10 single point, 5 runs (63 atoms): from 37 s (2×2×2 k-mesh, spin-polarised) to 75 s (3×3×3 k-mesh) on 16 vCPUs (AMD EPYC), summing to 4.0 min.", "r²SCAN+rVV10 single point (7 atoms, 72 k-points): 5 s on 4 vCPUs (Intel Xeon Platinum 8488C).", "Together these used 2.0 vCPU-hours.", "Its runs, timed or not, include those on the perfect crystal."]}}